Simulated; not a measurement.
{"reaction": "SiH(NMe2)3 + HF → SiF(NMe2)3 + H2", "what": "Exchange of H in tris(dimethylamino)silane (3DMAS) with HF, in the gas", "ligands": {"NMe2": "dimethylamido"}, "about": "Each species is calculated as one uncharged molecule in vacuum, in its lowest form found, whatever its form in a real solid, liquid or vapour. Molecules are chosen to fill series, and some have never been made.", "series": ["Exchange of X in Si(NMe2)3X with HF, in the gas", "Exchange of H in SiHZ3 with HF, in the gas", "Exchange of H in SiH(NMe2)3 with a co-reactant, in the gas"], "method": {"program": "The DFT code, in Gaussian basis sets, with all electrons and scalar relativity (X2C).", "structures": "Shapes, conformers and spins were searched with the learned potential OrbMol-v2. The lowest few of each spin were then relaxed in PBE0-D3(BJ), which also gave the harmonic vibrations. That used x2c-TZVPPall on C and H, and the energies' basis on other atoms.", "energies": "Single points on those structures, each with a search for lower electronic states, in x2c-TZVPPall (quadruple zeta from K on) with added diffuse functions, and with no counterpoise correction. Open shells are unrestricted, and so is a singlet where that lowers it. Each species has the spin that is lowest in ωB97M-V, which is the main method. ωB97M(2) is a double hybrid.", "CCSD(T)": "On restricted Hartree–Fock orbitals, in x2c-TZVPPall, plus MP2's change on going to x2c-QZVPPall with added diffuse functions. Hf to Hg instead have cc-pwCVTZ-PP and cc-pwCVQZ-PP, with core potentials. The valence is correlated, with any shells just under it, and the rest is frozen. It isn't extrapolated to a complete basis.", "thermal_terms": "An ideal gas at 1 bar, of rigid rotors with PBE0-D3(BJ)'s unscaled harmonic vibrations. The entropy of modes under about 100 cm⁻¹ is damped by Grimme's formula. Only one conformer counts, so entropies and free energies of floppy molecules are rough. All the methods share these terms, and the spin–orbit shift.", "charges_and_bond_orders": "Intrinsic charges and spin populations come from the DFT code's own form of intrinsic atomic orbitals, and bond orders are Wiberg–Mayer indices in similar orbitals.", "spin_orbit_coupling": "Only degenerate radicals' first-order lowering is counted, from their PBE0 orbitals, or for a free atom from the DFT code's built-in PBE atom."}, "check_against_measurements": "On 30 measured exchange enthalpies (nearly all the mean, per ligand, of replacing all of a centre's halides, methyls or hydrides with HF or water), ωB97M-V is off by a mean of 5 kJ/mol (11%), and passes the marks that were set beforehand. Its changes between like molecules are 19% off, and 58 of the 58 clear ones have the right sign. The other methods' mean errors are PBE0-D3(BJ) 15% on 32, r²SCAN-D4 10% on 32, ωB97M(2) 9.7%, CCSD(T) 7.6%. Cases that the two ωB97M functionals were probably fitted to don't count for those.", "check_of_the_search": "Of 139 random reactions that were searched again, with 2.5 times the effort and other random starts, 0 of 263 species and 2 of 32 saddles came out over 4 kJ/mol lower. The largest fall in a barrier was 41 kJ/mol (13%). The reaction enthalpies moved by a mean of 0.1 kJ/mol (0.04%). That leaves out 1 whose repeat hadn't ended.", "products_less_reactants": {"enthalpy_at_298_K_kJ_per_mol": {"ωB97M-V": -155.0, "PBE0-D3(BJ)": -143.8, "r²SCAN-D4": -161.3, "ωB97M(2)": -151.6, "CCSD(T)": -154.1}, "agreement": "The 5 values agree on its sign. They span 17 kJ/mol, or 11% of ωB97M-V's.", "its_parts_kJ_per_mol": {"ωB97M-V electronic energy": -144.8, "spin–orbit shift": 0.0, "PBE0-D3(BJ) zero-point energy": -13.6, "heating to 298 K": 3.4}, "PBE0-D3(BJ)_entropy_at_298_K_J_per_mol_K": -19, "ωB97M-V_Gibbs_energy_at_1_bar_kJ_per_mol": {"298 K": -149, "500 K": -145, "700 K": -142}, "D3(BJ)_dispersion's_part_of_PBE0's_value_kJ_per_mol": -1.5}, "barrier": {"path": "One step, in the reactant's spin, in which one molecule of the co-reactant binds to the centre, and passes a hydrogen to the leaving ligand's donor atom. No other mechanism was searched, and one may be faster. Any complex of the two reactants isn't calculated here. Where a Lewis acid meets a base such as NH3 or H2O, the barrier from their complex can be higher by 100 kJ/mol or more.", "search": "It's the lowest found in 40 tries with the learned potential OrbMol-v2, refined in PBE0-D3(BJ). Only the potential's own saddle, which lies close by, was followed downhill to both sides.", "check_against_measurements": "This kind of step is unchecked, as the check had no such case. A check on 9 measured activation energies (of β-hydride elimination from alkyls of B, Al and Ga, and of the decay of SiH4, Si2H6 and GeH4) missed its marks, as only 5 gave a saddle in PBE0. With ωB97M-V added for such saddles, 9 of the same cases give one, and ωB97M-V is off by a mean of 10 kJ/mol (6.3%), and most on Si2H6, whose saddle lies under its products. Its changes between like molecules are 83% off, and too few are clear for a verdict.", "from_the_separate_reactants_to_the_saddle_without_tunnelling": {"enthalpy_at_298_K_kJ_per_mol": {"ωB97M-V": 102.5, "PBE0-D3(BJ)": 101.2, "r²SCAN-D4": 86.6, "ωB97M(2)": 109.0, "CCSD(T)": 114.5}, "agreement": "The 5 values agree on its sign. They span 28 kJ/mol, or 27% of ωB97M-V's.", "its_parts_kJ_per_mol": {"ωB97M-V electronic energy": 107.8, "spin–orbit shift": 0.0, "PBE0-D3(BJ) zero-point energy": 0.5, "heating to 298 K": -5.8}, "PBE0-D3(BJ)_entropy_at_298_K_J_per_mol_K": -151, "ωB97M-V_Gibbs_energy_at_1_bar_kJ_per_mol": {"298 K": 148, "500 K": 178, "700 K": 207}, "D3(BJ)_dispersion's_part_of_PBE0's_value_kJ_per_mol": -8.7}, "saddle_in_PBE0-D3(BJ)": {"imaginary_wavenumber_cm⁻¹": 852, "breaking": [{"bond": "F–H", "length_Å": 1.235, "order": 0.26}, {"bond": "Si–H", "length_Å": 1.742, "order": 0.31}], "forming": [{"bond": "H–H", "length_Å": 0.923, "order": 0.47}, {"bond": "Si–F", "length_Å": 2.052, "order": 0.25}], "moving_hydrogen's_intrinsic_charge_e": 0.28, "centre's_intrinsic_charge_e": 1.47, "atoms_Å": "Si 0.000 0.000 0.000; H -0.118 1.121 -1.329; C -0.284 0.559 2.652; N -0.938 0.236 1.406; C -2.289 0.740 1.336; H 0.711 0.116 2.689; H -0.862 0.155 3.491; H -0.178 1.641 2.798; H -2.329 1.828 1.479; H -2.732 0.508 0.367; H -2.910 0.281 2.114; C -0.924 -1.002 -2.440; N -1.048 -0.936 -1.009; C -1.878 -1.994 -0.483; H -1.910 -0.962 -2.920; H -0.435 -1.929 -2.774; H -0.334 -0.168 -2.824; H -1.927 -1.935 0.603; H -2.899 -1.924 -0.880; H -1.494 -2.989 -0.753; C 1.643 -2.166 -0.330; N 1.499 -0.799 0.119; C 2.705 -0.337 0.769; H 2.491 -2.258 -1.020; H 1.830 -2.844 0.513; H 0.748 -2.508 -0.845; H 2.611 0.699 1.076; H 2.932 -0.950 1.650; H 3.560 -0.418 0.087; F 0.957 1.781 0.347; H 0.386 1.617 -0.736"}}, "rates": {"method": "Transition-state theory for this one path, with no tunnelling or recrossing, for a free precursor molecule in 100 Pa of the co-reactant. It's capped where the step or its reverse would outrun the collisions of hard spheres 5 Å across. Where the two bind by over about 90 kJ/mol, most of the precursor can be held as their complex, and reacts more slowly than this. It's the forward rate alone, in the high-pressure limit, so a small molecule at a reactor's pressure can be far slower, and a surface far faster. The rates aren't checked against measurements, and an error of 10 kJ/mol changes one 8-fold at 300 °C. The methods share their entropies, whose error can be tenfold too, and isn't in the spread.", "200 °C": {"log10_of_the_rate_per_s": {"ωB97M-V": -9.2, "PBE0-D3(BJ)": -9.0, "r²SCAN-D4": -7.4, "ωB97M(2)": -9.9, "CCSD(T)": -10.5}, "spread_across_methods_in_powers_of_ten": 3.1, "in_ωB97M-V": {"set_by": "the saddle", "ΔH_kJ_per_mol": 102, "log10_of_the_prefactor_of_exp(−ΔH/RT)_per_s": 2.1}}, "300 °C": {"log10_of_the_rate_per_s": {"ωB97M-V": -7.1, "PBE0-D3(BJ)": -7.0, "r²SCAN-D4": -5.7, "ωB97M(2)": -7.7, "CCSD(T)": -8.2}, "spread_across_methods_in_powers_of_ten": 2.5, "in_ωB97M-V": {"set_by": "the saddle", "ΔH_kJ_per_mol": 102, "log10_of_the_prefactor_of_exp(−ΔH/RT)_per_s": 2.2}}, "400 °C": {"log10_of_the_rate_per_s": {"ωB97M-V": -5.6, "PBE0-D3(BJ)": -5.5, "r²SCAN-D4": -4.4, "ωB97M(2)": -6.1, "CCSD(T)": -6.6}, "spread_across_methods_in_powers_of_ten": 2.2, "in_ωB97M-V": {"set_by": "the saddle", "ΔH_kJ_per_mol": 102, "log10_of_the_prefactor_of_exp(−ΔH/RT)_per_s": 2.3}}}, "species": [{"species": "SiH(NMe2)3", "name": "tris(dimethylamino)silane (3DMAS)", "formula": "C6H19N3Si", "spin": "singlet", "starts_relaxed": {"by the learned potential": 32, "by DFT, until clearly higher": 3}, "in_PBE0-D3(BJ)": {"bonds_to_the_centre": [{"ligand": "H", "count": 1, "distances_Å": {"Si–H": 1.49}, "bond_order": 0.85, "relaxed_force_constant_N_per_m": 272, "ligand's_intrinsic_charge_e": -0.19}, {"ligand": "NMe2", "count": 3, "distances_Å": {"Si–N": 1.72}, "bond_order": 0.83, "relaxed_force_constant_N_per_m": 409, "ligand's_intrinsic_charge_e": -0.37}], "angles_degrees": {"H–Si–N": [104, 118], "N–Si–N": [106, 120]}, "centre's_charge_e": {"intrinsic": 1.27, "Bader": 3.05}, "dipole_moment_D": 0.65, "highest_filled_level_eV": -5.84, "orbital_gap_eV": 5.58, "zero_point_energy_kJ_per_mol": 676.4, "entropy_at_298_K_J_per_mol_K": 493, "strongest_harmonic_infrared_bands_[cm⁻¹,km/mol]": [[1024, 388], [1248, 169], [1331, 208], [2979, 543], [3016, 316]], "atoms_Å": "Si 0.000 0.000 0.000; H -1.024 0.821 -0.705; C -0.105 -2.627 0.868; N -0.744 -1.541 0.170; C -1.816 -1.969 -0.690; H -0.821 -3.164 1.503; H 0.692 -2.250 1.511; H 0.335 -3.361 0.178; H -1.476 -2.673 -1.464; H -2.604 -2.472 -0.115; H -2.267 -1.111 -1.192; C 1.424 1.523 1.830; N 0.462 0.478 1.583; C -0.320 0.158 2.751; H 0.942 2.440 2.196; H 2.155 1.215 2.589; H 1.965 1.768 0.916; H -1.063 -0.602 2.516; H -0.846 1.041 3.141; H 0.318 -0.223 3.560; C 1.340 0.556 -2.359; N 1.406 0.160 -0.977; C 2.662 -0.445 -0.613; H 2.116 1.296 -2.594; H 1.482 -0.294 -3.043; H 0.372 1.007 -2.580; H 2.868 -1.353 -1.198; H 3.498 0.248 -0.779; H 2.662 -0.717 0.443"}}, {"species": "HF", "name": "hydrogen fluoride", "formula": "HF", "smiles": "F", "spin": "singlet"}, {"species": "SiF(NMe2)3", "name": "tris(dimethylamino)fluorosilane", "formula": "C6H18FN3Si", "spin": "singlet", "starts_relaxed": {"by the learned potential": 32, "by DFT, until clearly higher": 3}, "in_PBE0-D3(BJ)": {"bonds_to_the_centre": [{"ligand": "F", "count": 1, "distances_Å": {"Si–F": 1.608}, "bond_order": 0.62, "relaxed_force_constant_N_per_m": 464, "ligand's_intrinsic_charge_e": -0.57}, {"ligand": "NMe2", "count": 3, "distances_Å": {"Si–N": 1.701}, "bond_order": 0.84, "relaxed_force_constant_N_per_m": 456, "ligand's_intrinsic_charge_e": -0.36}], "angles_degrees": {"F–Si–N": [107], "N–Si–N": [112]}, "centre's_charge_e": {"intrinsic": 1.64, "Bader": 3.2}, "dipole_moment_D": 1.85, "highest_filled_level_eV": -6.4, "orbital_gap_eV": 6.12, "zero_point_energy_kJ_per_mol": 661.3, "entropy_at_298_K_J_per_mol_K": 517, "strongest_harmonic_infrared_bands_[cm⁻¹,km/mol]": [[1033, 424], [1248, 227], [1346, 210], [2982, 480], [3021, 271]], "atoms_Å": "Si 0.000 0.000 0.000; F 1.082 1.160 0.265; C 1.233 -1.509 1.934; N 0.664 -1.442 0.611; C 0.563 -2.716 -0.049; H 1.301 -0.512 2.372; H 2.245 -1.931 1.908; H 0.631 -2.134 2.608; H -0.075 -3.417 0.508; H 0.140 -2.594 -1.046; H 1.549 -3.187 -0.154; C 0.868 -0.129 -2.601; N -0.241 -0.073 -1.682; C -1.526 -0.254 -2.303; H 0.779 0.643 -3.375; H 1.810 0.035 -2.076; H 0.930 -1.102 -3.110; H -1.710 0.514 -3.065; H -2.319 -0.186 -1.558; H -1.608 -1.232 -2.798; C -1.977 1.771 0.700; N -1.417 0.449 0.828; C -2.244 -0.470 1.561; H -1.296 2.425 0.154; H -2.155 2.222 1.684; H -2.937 1.759 0.164; H -1.758 -1.443 1.633; H -3.223 -0.615 1.081; H -2.432 -0.108 2.580"}}, {"species": "H2", "name": "hydrogen", "formula": "H2", "smiles": "[H][H]", "spin": "singlet"}], "run_times": ["search over shapes, conformers and spins, with the learned potential OrbMol-v2, 4 runs (2 to 29 atoms): 10 to 125 s each on 4 vCPUs (AMD EPYC).", "PBE0-D3(BJ) relaxations and vibrations, in the DFT code, 2 runs (29 atoms): 75 to 98 s each on 16 vCPUs (AMD EPYC).", "single points in four functionals, with PBE0's charges and bond orders, in the DFT code, 3 runs (29 to 31 atoms): 69 to 85 s each on 16 vCPUs (AMD EPYC).", "PBE0-D3(BJ) relaxations and vibrations, in the DFT code, 2 runs (2 atoms): 3 to 4 s each on 4 vCPUs (AMD EPYC).", "single points in four functionals, with PBE0's charges and bond orders, in the DFT code, 2 runs (2 atoms): 9 to 10 s each on 4 vCPUs (AMD EPYC).", "CCSD(T) in a triple-zeta basis, and MP2 in a quadruple-zeta one, in the DFT code (29 atoms): 32 s on one H200.", "CCSD(T) in a triple-zeta basis, and MP2 in a quadruple-zeta one, in the DFT code, 2 runs (2 atoms): 3 s each on 4 vCPUs (AMD EPYC).", "CCSD(T) in a triple-zeta basis, and MP2 in a quadruple-zeta one, in the DFT code, 2 runs (29 to 31 atoms): 42 to 48 s each on one H100.", "search for the saddle point, with the learned potential OrbMol-v2 (31 atoms): 630 s on 4 vCPUs (AMD EPYC).", "PBE0-D3(BJ) saddle search and vibrations, in the DFT code (31 atoms): 85 s on 16 vCPUs (AMD EPYC)."]}